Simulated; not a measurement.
{"formula": "Ca2RhZn2", "space_group": "Immm", "property": "optical response and colour of a metal", "method": {"name": "r²SCAN", "program": "dft", "known_error": "In our tests on 21 metals, its reflectance near 633 nm missed the measured one by 4 percentage points in the median, but by 19 to 28 in copper, TiN and AuAl₂, and in an earlier test by 38 in VN."}, "notes": ["The spectrum is that of independent particles, without local fields or spin–orbit coupling. The free electrons' damping isn't calculated, but taken as 0.1 eV. The transitions between bands are smeared by 0.1 eV, and their lifetimes, which would smooth peaks and dips, are left out.", "A reflectance is a flat surface's at normal incidence, and the colour is that of its mirror reflection in daylight. They and ε are means over polarisations. The film is free-standing and has that mean ε, and the sunlight is AM1.5G. The sphere is far smaller than the wavelength, and a value for a range is a mean over photon energy.", "The lowest plasmon is taken as the first energy at which ε₁ rises through zero with an ε₂ under 2, or under 5 if that zero is sharp. The strongest peak of energy loss can lie far higher. Over 8 eV ε₁ often grazes zero, so the plasmon can be many eV wide, and another zero could have counted. Its energy hasn't been tested against measurement."], "values": {"unscreened_plasma_energy_of_free_electrons_eV": 4.48, "least_unscreened_plasma_energy_over_polarisations_eV": 3.28, "polarisation_of_plasmon_and_onset": "along a", "lowest_plasmon_eV": 11.15, "interband_onset_eV": null, "reflectance_percent": {"450 nm": 57, "550 nm": 58, "633 nm": 58, "650 nm": 57}, "permittivity_at_633_nm": {"ε1": -4.2, "ε2": 15}, "interband_ε2": {"0.5 eV": 47, "0.75 eV": 32, "1 eV": 25, "1.25 eV": 21, "1.5 eV": 14, "2 eV": 14, "3 eV": 7.1, "5 eV": 3.4}, "plasmonic_quality_−ε1/ε2_at_633_nm": 0.29, "colour_CIELAB": {"L*": 81, "a*": 0, "b*": 1, "C*": 1}, "sunlight_absorbed_by_an_opaque_piece_percent": 39, "daylight_through_a_10_nm_film_percent": 33, "width_of_hyperbolic_range_eV": 0.07, "absorption_of_a_small_sphere_in_water_um2_per_um3": {"400 to 700 nm": 22, "700 to 1350 nm": 6.7}, "mean_interband_ε2_from_800_to_2500_nm": 26}, "structure": {"cell": {"a": 4.39, "b": 5.29, "c": 9.221}, "sites": [["Ca", "4i", 0, 0, 0.3101], ["Rh", "2b", 0, 0.5, 0.5], ["Zn", "4g", 0, 0.2432, 0]], "relaxed_in": "r²SCAN", "starting_structure": "a calculated one from the Alexandria database"}, "ground_state": {"method": "r²SCAN", "program": "dft", "energy_above_hull_meV_per_atom": 20, "magnetic_order": "none"}, "notes_on_the_results": {"notes": ["The free electrons' plasma energy is 4.48 eV (5.8 along a, 4.0 along b and 3.3 along c). The plasmon is given for light polarised along a, where the crystal conducts best. That polarisation's ε₁ first rises through zero at 5.84 eV, but with an ε₂ of 2.1 that is too damped to count as a plasmon. With such a loss a zero counts only if its width is under a fifth of its energy, and this one's width is 1.71 eV. The lowest zero that is sharp, or has little loss, is the plasmon at 11.15 eV.", "Up to 8 eV, the mean ε₂ of the transitions between bands has a local peak of 3.4 at 6.3 eV. For light polarised along a, the ε₂ of the transitions between bands is already over 1 at 0.3 eV, the lowest energy that is looked at, so no onset is given. A clear window, in which it stays under 1 just above the plasmon, is looked for only where the plasmon lies under 5 eV.", "At 633 nm, by axis, ε is −14 + 11i along a, −2.6 + 20i along b and 4.1 + 13i along c. Depending on the polarisation, it reflects 75% along a, 56% along b and 42% along c, a contrast of 32 points by the unrounded values.", "The absorption of a small sphere of it in water has no strong, clear peak between 0.5 and 5 eV, but rises to 127 μm² per μm³ by 5 eV. The sphere's plasmon needs ε₁ near −3.5 and a small ε₂.", "From 1.52 eV to 1.59 eV the crystal is hyperbolic: ε₁ is negative for one polarisation and positive for another, and in both larger in size than ε₂. The loss matters least at 1.56 eV, where ε is −24 + 13i along a, −5.4 + 22i along b and 7.4 + 7.2i along c. Its lower end is set by the positive ε₁, and just beyond it ε is 6.3 + 6.4i along c. Its upper end is set by the positive ε₁, and just beyond it ε is 8.2 + 8.2i along c."]}, "run_times": {"this_property": ["r²SCAN single point with independent-particle optics (5 atoms, 600 k-points, 46 empty bands, k·p interpolation between the k-points): 5.9 min on 4 vCPUs (AMD EPYC)."]}}